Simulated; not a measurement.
{"material": "amorphous SiO₂/largely crystalline HfO₂ with an oxide layer of 75% Ba and 25% Yb", "family": "dipole layers between amorphous silica and largely crystalline hafnia", "design": {"dopant": "Yb", "codopant": "Ba", "share": 75}, "added_cations_1e14_per_cm2": {"Ba": 5.44, "Yb": 1.81}, "method": "Learned potentials made this structure. NEP89 quenched the two films, and PET-MAD relaxed them, and then, with every mass set to 25 u, melted the middle of the stack at 5000 K, held it at 3200 K for 4.5 ps, cooled it to 1400 K in 9 ps and then to 100 K, and relaxed it. r²SCAN in VASP at 420 eV (PAW, Γ point, dipole correction) then relaxed it for up to 12 steps, towards 0.12 eV/Å. Atoms tagged 0 stayed where the potentials put them, and those tagged 2 moved as one body. A threshold shift is the vacuum step of a blank, which is the same stack with a layer of HfO₂, less this stack's. The learned potential is poor for open 4f shells, so it melted Lu in place of Yb, and only the DFT relaxation tells the two apart. There Yb is trivalent, with its 4f electrons held in the core, so their levels are left out of the gap. Our DFT code has no PAW file of Eu, Gd or Yb with 4f in the core, so VASP calculated these cells. The undoped ones are our DFT code's.", "check_against_measurements": "This method missed its check: for six elements, differences between mean shifts were 0.32 V off, where 0.25 was allowed and predicting no change gives 0.44. That supports a large change's direction, and not its size. The other quantities are unchecked. No measured shift was compared for Ba. No measured shift was compared for Yb.", "limits": "There is no silicon channel, gate metal or fixed charge, and the layer was put at the interface by hand. The potentials have no explicit long-range electrostatics. PET-MAD's energies favour large dipoles more than r²SCAN's do, so it probably exaggerates differences between layers. The slab's free faces can set its gap. The melt's height is fixed by an assumed volume for each oxide, which the added thickness mostly repeats.", "note": "This is one small glass. Its step scatters from glass to glass by 0.6 to 1.2 V, depending on the layer, so only the mean of many is a prediction. A state's shares are of its weight inside VASP's PAW spheres, and another division would give other shares.", "zero_of_the_shifts": "The blank only adds HfO₂ to HfO₂, which should shift nothing, yet its vacuum step lies 0.26 ± 0.05 V from that of the stack with no layer, for an unknown cause. So the zero of these shifts is unsure by about that much, and those from the blank were mostly more negative than the measured ones.", "threshold_shift_of_all_cells_V": {"mean": -1.179, "standard_error": 0.086, "cells": 127, "mean_from_the_stack_with_no_layer": -0.911}, "r2SCAN": {"vacuum_step_hafnia_less_silica_eV": -0.785, "slab_gap_eV": 4.138, "highest_filled_state_shares": {"O": 0.94, "Si": 0.0, "Hf": 0.01, "Yb": 0.05, "Ba": 0.01}, "lowest_empty_state_shares": {"O": 0.14, "Si": 0.0, "Hf": 0.85, "Yb": 0.0, "Ba": 0.0}, "threshold_shift_V": -0.637, "largest_force_left_eV_per_angstrom": 0.517, "dopants": {"Ba": {"effective_coordination_number": 5.69, "oxygen_bond_angstrom": 2.717, "share_of_its_oxygens_on_Si": 0.48, "share_of_its_oxygens_on_Hf": 0.52}, "Yb": {"effective_coordination_number": 4.99, "oxygen_bond_angstrom": 2.159, "share_of_its_oxygens_on_Si": 0.75, "share_of_its_oxygens_on_Hf": 0.25}}, "Si_O_Si_bridges": 43, "oxygens_on_one_Si": 10, "O_O_bonds": 0}, "structure_from_the_learned_potentials": {"cell_angstrom": [10.5, 10.5, 30.0], "elements": "O O Si O O O O O O Si Si O Si Si Si O O O Si O O O Si O O O Si Si O O Si O O O Si O Si O O Si O O O O O Si O Si O Si Si O O Si Si Si O O O O O Si O O O O Si Si O O O O Hf Hf O Hf O O Hf O Hf O O Hf Hf O Hf O Hf O O O O O O Hf O O O O O Hf O Hf O O Hf Hf O O Hf O O O O O O O O O Hf O O O O Hf O O Hf Hf Hf O O Hf O Hf Hf O O O O O Hf O O Yb Yb O O O O Ba O Ba Ba O Ba Ba Ba O O", "tags": "10000100011111010100010000011110100100011101110110011100100100010010101011121212111122212122221111112211112121212221212212112212111122222222112211111111111111111", "positions_angstrom": [[5.306, 4.465, 10.412], [2.27, 1.735, 8.658], [4.449, 5.534, 6.46], [8.019, 7.15, 5.468], [8.524, 3.012, 6.692], [0.12, 7.644, 11.147], [5.318, 6.712, 5.72], [0.569, 9.319, 8.908], [6.514, 10.289, 7.958], [2.847, 0.744, 9.822], [9.616, 8.4, 12.273], [5.976, 8.484, 10.091], [2.054, 4.348, 11.661], [1.032, 0.148, 12.427], [6.81, 8.898, 8.776], [9.968, 5.349, 10.558], [5.598, 1.404, 6.095], [8.334, 9.071, 9.374], [6.651, 0.181, 6.36], [6.735, 7.722, 7.666], [9.37, 0.597, 8.111], [4.279, 0.454, 12.92], [8.494, 4.187, 7.805], [1.124, 5.967, 8.583], [9.398, 8.479, 7.159], [2.342, 7.92, 7.437], [1.857, 1.486, 7.07], [10.18, 3.761, 10.315], [4.31, 1.168, 10.353], [1.853, 6.952, 16.074], [10.41, 2.995, 13.042], [7.057, 4.287, 8.505], [5.776, 4.62, 13.055], [2.818, 5.676, 6.366], [5.484, 4.293, 8.85], [3.486, 3.708, 12.056], [4.62, 2.615, 6.593], [8.17, 0.663, 5.923], [8.886, 5.684, 7.389], [6.531, 8.749, 11.614], [10.055, 9.989, 12.104], [8.047, 8.251, 11.837], [1.88, 10.378, 6.838], [5.569, 8.102, 12.726], [1.289, 3.473, 10.493], [0.704, 6.356, 10.263], [4.791, 5.529, 8.056], [3.141, 6.581, 15.194], [6.482, 10.416, 11.663], [1.972, 9.331, 8.072], [1.638, 6.504, 7.117], [9.552, 2.967, 11.605], [0.723, 1.576, 13.162], [5.125, 3.838, 11.87], [9.27, 1.555, 6.788], [6.573, 7.714, 6.046], [1.094, 4.154, 12.988], [0.367, 1.914, 6.511], [4.869, 4.063, 5.861], [5.826, 2.358, 12.019], [4.868, 2.918, 8.194], [9.285, 6.987, 6.506], [3.149, 9.836, 9.064], [3.771, 5.092, 15.351], [9.59, 3.572, 8.833], [6.321, 9.27, 5.573], [5.163, 0.9, 11.692], [9.541, 9.507, 8.415], [1.831, 0.498, 11.053], [3.066, 2.214, 6.273], [2.045, 5.862, 11.075], [0.346, 6.641, 6.115], [5.089, 4.6, 20.28], [8.371, 4.661, 20.479], [0.98, 8.376, 19.152], [3.128, 0.867, 22.995], [10.161, 0.345, 20.832], [8.378, 9.959, 22.516], [4.838, 10.102, 20.359], [6.627, 7.554, 24.529], [10.253, 1.818, 19.088], [8.529, 0.719, 18.815], [5.402, 5.866, 18.751], [8.183, 10.045, 20.341], [10.128, 6.115, 23.006], [3.124, 4.741, 24.48], [8.381, 3.45, 24.103], [1.774, 9.72, 13.493], [4.879, 8.702, 24.1], [6.293, 8.771, 20.067], [1.379, 7.231, 22.714], [4.876, 1.986, 22.709], [4.878, 7.233, 22.711], [3.126, 9.991, 24.463], [3.897, 10.168, 15.616], [6.9, 7.214, 18.984], [1.645, 2.899, 19.446], [6.752, 8.336, 17.324], [6.569, 0.662, 20.924], [8.696, 8.194, 19.7], [10.126, 7.553, 24.529], [3.128, 6.114, 23.006], [1.361, 0.464, 18.659], [1.244, 4.599, 20.366], [4.414, 7.61, 15.622], [10.152, 5.954, 20.845], [6.627, 6.117, 23.003], [3.103, 1.808, 18.535], [10.132, 2.3, 24.523], [6.155, 1.379, 15.994], [8.378, 8.705, 24.101], [3.12, 5.427, 20.702], [8.383, 4.709, 22.523], [1.382, 1.985, 22.704], [1.373, 9.957, 22.516], [6.839, 3.514, 20.093], [6.63, 9.997, 24.472], [3.325, 8.766, 20.338], [4.883, 9.958, 22.517], [10.133, 4.743, 24.48], [1.595, 9.831, 20.368], [3.128, 2.297, 24.529], [6.724, 5.996, 20.92], [9.887, 3.332, 20.426], [4.874, 4.707, 22.524], [4.877, 3.45, 24.104], [2.527, 2.269, 16.76], [6.628, 4.744, 24.474], [5.63, 10.044, 16.507], [8.21, 7.94, 15.537], [10.087, 7.04, 18.776], [4.401, 3.207, 19.047], [8.376, 7.234, 22.712], [10.13, 0.866, 22.996], [6.628, 2.303, 24.525], [1.378, 8.701, 24.101], [6.628, 0.868, 22.998], [3.13, 7.551, 24.532], [10.127, 9.995, 24.471], [8.379, 1.985, 22.71], [0.997, 5.554, 18.609], [3.12, 0.801, 20.774], [1.381, 3.45, 24.102], [1.378, 4.706, 22.521], [9.654, 7.752, 16.938], [3.782, 9.036, 13.785], [5.551, 6.35, 14.127], [3.157, 6.944, 13.613], [7.062, 9.515, 15.045], [4.646, 0.2, 18.381], [8.368, 5.72, 18.71], [7.79, 1.184, 13.838], [7.328, 6.311, 15.182], [7.142, 3.113, 17.546], [3.216, 7.056, 18.392], [9.705, 2.831, 17.546], [0.762, 4.254, 16.214], [3.955, 2.414, 14.774], [1.144, 9.503, 16.213], [9.56, 8.107, 13.883], [9.492, 3.135, 14.312]]}, "structure_after_r2SCAN": {"cell_angstrom": [10.5, 10.5, 30.0], "elements": "O O Si O O O O O O Si Si O Si Si Si O O O Si O O O Si O O O Si Si O O Si O O O Si O Si O O Si O O O O O Si O Si O Si Si O O Si Si Si O O O O O Si O O O O Si Si O O O O Hf Hf O Hf O O Hf O Hf O O Hf Hf O Hf O Hf O O O O O O Hf O O O O O Hf O Hf O O Hf Hf O O Hf O O O O O O O O O Hf O O O O Hf O O Hf Hf Hf O O Hf O Hf Hf O O O O O Hf O O Yb Yb O O O O Ba O Ba Ba O Ba Ba Ba O O", "tags": "10000100011111010100010000011110100100011101110110011100100100010010101011121212111122212122221111112211112121212221212212112212111122222222112211111111111111111", "positions_angstrom": [[5.327, 4.576, 10.396], [2.27, 1.735, 8.658], [4.449, 5.534, 6.46], [8.019, 7.15, 5.468], [8.524, 3.012, 6.692], [0.23, 7.657, 11.075], [5.318, 6.712, 5.72], [0.569, 9.319, 8.908], [6.514, 10.289, 7.958], [2.898, 0.762, 9.814], [9.76, 8.411, 12.214], [6.019, 8.464, 10.108], [2.12, 4.317, 11.604], [1.13, 0.234, 12.463], [6.81, 8.898, 8.776], [10.017, 5.36, 10.561], [5.598, 1.404, 6.095], [8.334, 9.075, 9.36], [6.651, 0.181, 6.36], [6.735, 7.722, 7.666], [9.37, 0.597, 8.111], [4.499, 0.551, 12.866], [8.494, 4.187, 7.805], [1.124, 5.967, 8.583], [9.398, 8.479, 7.159], [2.342, 7.92, 7.437], [1.857, 1.486, 7.07], [10.195, 3.771, 10.311], [4.392, 1.16, 10.272], [2.064, 7.219, 15.977], [10.449, 3.096, 13.065], [7.057, 4.287, 8.505], [5.8, 4.65, 13.06], [2.818, 5.676, 6.366], [5.484, 4.293, 8.85], [3.555, 3.67, 11.988], [4.62, 2.615, 6.593], [8.17, 0.663, 5.923], [8.886, 5.684, 7.389], [6.671, 8.818, 11.581], [10.217, 9.992, 12.075], [8.184, 8.311, 11.781], [1.88, 10.378, 6.838], [5.752, 8.229, 12.753], [1.303, 3.456, 10.46], [0.768, 6.343, 10.24], [4.791, 5.529, 8.056], [3.26, 6.745, 15.015], [6.627, 10.484, 11.507], [1.972, 9.331, 8.072], [1.638, 6.504, 7.117], [9.568, 3.027, 11.629], [0.664, 1.627, 13.178], [5.187, 3.897, 11.832], [9.27, 1.555, 6.788], [6.573, 7.714, 6.046], [1.184, 4.185, 12.95], [0.367, 1.914, 6.511], [4.869, 4.063, 5.861], [5.96, 2.446, 11.842], [4.868, 2.918, 8.194], [9.285, 6.987, 6.506], [3.149, 9.836, 9.064], [3.768, 5.211, 15.164], [9.59, 3.572, 8.833], [6.321, 9.27, 5.573], [5.31, 0.969, 11.579], [9.541, 9.507, 8.415], [1.934, 0.6, 11.092], [3.066, 2.214, 6.273], [2.127, 5.821, 11.002], [0.346, 6.641, 6.115], [5.577, 4.933, 20.132], [8.868, 4.976, 20.336], [1.43, 8.698, 18.972], [3.638, 1.219, 22.83], [10.664, 0.672, 20.697], [8.888, 10.311, 22.351], [5.36, 10.415, 20.227], [7.136, 7.906, 24.364], [10.793, 2.127, 19.032], [9.043, 1.019, 18.691], [5.859, 6.21, 18.64], [8.682, 10.348, 20.211], [10.637, 6.467, 22.841], [3.634, 5.092, 24.315], [8.891, 3.802, 23.937], [1.968, 9.932, 13.557], [5.389, 9.054, 23.935], [6.814, 9.097, 19.969], [1.889, 7.583, 22.549], [5.386, 2.337, 22.544], [5.388, 7.585, 22.546], [3.636, 10.343, 24.298], [4.261, 10.275, 15.622], [7.382, 7.515, 18.908], [2.154, 3.199, 19.394], [7.075, 8.591, 17.234], [7.08, 0.991, 20.768], [9.186, 8.507, 19.56], [10.636, 7.905, 24.364], [3.638, 6.466, 22.841], [1.874, 0.769, 18.581], [1.742, 4.932, 20.226], [4.626, 7.649, 15.453], [10.647, 6.292, 20.689], [7.137, 6.469, 22.838], [3.603, 2.118, 18.483], [10.642, 2.652, 24.358], [6.518, 1.594, 15.814], [8.888, 9.056, 23.936], [3.612, 5.755, 20.551], [8.893, 5.061, 22.358], [1.892, 2.336, 22.539], [1.883, 10.308, 22.351], [7.323, 3.86, 19.966], [7.14, 10.348, 24.307], [3.83, 9.089, 20.13], [5.393, 10.309, 22.352], [10.642, 5.095, 24.315], [2.107, 10.105, 20.228], [3.638, 2.649, 24.364], [7.23, 6.336, 20.768], [10.383, 3.672, 20.301], [5.383, 5.059, 22.358], [5.387, 3.802, 23.939], [2.962, 2.502, 16.72], [7.138, 5.095, 24.309], [6.024, 10.293, 16.424], [8.461, 8.08, 15.462], [10.551, 7.327, 18.632], [4.888, 3.546, 18.908], [8.886, 7.586, 22.547], [10.64, 1.217, 22.831], [7.138, 2.655, 24.36], [1.888, 9.052, 23.935], [7.138, 1.22, 22.832], [3.64, 7.903, 24.367], [10.637, 10.346, 24.306], [8.889, 2.336, 22.544], [1.464, 5.85, 18.472], [3.634, 1.103, 20.63], [1.89, 3.801, 23.937], [1.888, 5.057, 22.356], [9.943, 8.03, 16.839], [3.977, 9.187, 13.789], [5.768, 6.45, 14.067], [3.232, 7.172, 13.457], [7.413, 9.677, 14.94], [5.18, 0.555, 18.272], [8.847, 6.031, 18.584], [7.971, 1.285, 13.638], [7.506, 6.465, 15.158], [7.676, 3.186, 17.459], [3.68, 7.359, 18.154], [10.236, 3.077, 17.471], [1.161, 4.516, 16.082], [4.281, 2.579, 14.715], [1.417, 9.838, 16.266], [9.734, 8.062, 13.797], [9.546, 3.301, 14.332]]}, "run_times": ["melt and quench of 2 cells with the learned potential PET-MAD, 64 runs (161 atoms): 2,278 to 5,481 s each on 4 vCPUs (AMD EPYC, Intel Xeon).", "r²SCAN relaxation in VASP, 127 runs (161 atoms): 1,347 to 9,140 s each on 16 vCPUs (AMD EPYC, Intel Xeon).", "HSE06 single point in VASP, 4 runs (161 atoms): 1,898 to 2,344 s each on 16 vCPUs (AMD EPYC)."]}